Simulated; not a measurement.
{"formula": "Bi4CoFe3O12", "space_group": "P1", "property": "refractive index and optical absorption", "method": {"name": "r²SCAN+U by independent particles, moved to HSE06's gap, without excitons, local fields, phonons or spin–orbit coupling", "program": "dft", "known_error": "We have no test on magnets, and in our tests on 54 other crystals with direct gaps over 1.2 eV, it missed the refractive index measured below the gap by 3% on average."}, "notes": ["In a magnet one shift for all transitions is crude, and those within an ion's own shell, which colour many such crystals, are missing. If p, d or f levels of Bi form a band edge, spin–orbit coupling mixes them, which can brighten a weak or forbidden transition, though not one that parity forbids.", "The onsets share the error of HSE06's gap. In our tests on 44 magnetic insulators of 3d metals, HSE06 missed the measured gap, mostly an edge of absorption, by 0.7 eV on average, and was usually too wide.", "Coordinates of k are in the reciprocal axes of the conventional cell.", "The remaining notes are on the crystal's structure and ground state.", "In our tests on oxides, the gap in r²SCAN with a U missed measured ones by 0.5 eV on average, and was about as often too wide as too narrow.", "r²SCAN+U can choose the wrong magnetic order, or give one to a crystal that really has none."], "values": {"refractive_index_at_long_wavelengths": 2.48, "electronic_permittivity": 6.14, "refractive_index_at_589_nm": 2.63, "refractive_index_at_589_nm_by_polarisation": {"at 33° from a": 2.54, "at 45° from b": 2.63, "another way at 45° from b": 2.72}, "birefringence_at_long_wavelengths": 0.127, "birefringence_at_589_nm": 0.173, "abbe_number": null, "onset_of_direct_absorption_at_1_per_μm_eV": 2.75, "onset_above_band_gap_eV": 0.12, "onset_of_direct_absorption_at_10_per_μm_eV": 3.09, "direct_absorption_at_589_nm_per_μm": 0, "efficiency_of_an_ideal_solar_cell_0.5_μm_thick_by_direct_absorption_percent": 7.6}, "structure": {"cell": {"a": 5.619, "b": 5.575, "c": 9.668, "alpha": 89.57, "beta": 72.93, "gamma": 60.64}, "sites": [["Bi", "1a", 0, 0, 0], ["Bi", "1a", -0.0147, 0.5096, 0.5091], ["Bi", "1a", 0.4948, 0.2516, 0.7533], ["Bi", "1a", 0.4932, 0.7511, 0.2515], ["Co", "1a", 0.1567, 0.9204, 0.6416], ["Fe", "1a", 0.1558, 0.421, 0.1454], ["Fe", "1a", 0.661, 0.6697, 0.8926], ["Fe", "1a", 0.6531, 0.1712, 0.3932], ["O", "1a", 0.3515, 0.5596, 0.9935], ["O", "1a", 0.3609, 0.8838, 0.7857], ["O", "1a", 0.3432, 0.0462, 0.4931], ["O", "1a", 0.3559, 0.0297, 0.0545], ["O", "1a", 0.3491, 0.5162, 0.5606], ["O", "1a", 0.347, 0.3896, 0.2908], ["O", "1a", 0.8562, 0.341, 0.7414], ["O", "1a", 0.8529, 0.5099, 0.0371], ["O", "1a", 0.8468, 0.8443, 0.2417], ["O", "1a", 0.8471, 0.3713, 0.3065], ["O", "1a", 0.8459, 1, 0.5373], ["O", "1a", 0.8638, 0.8662, 0.803]], "relaxed_in": "r²SCAN+U (U = 2.3 eV on Co and 2.5 eV on Fe)", "starting_structure": "a calculated one from the Alexandria database"}, "ground_state": {"method": "r²SCAN+U", "program": "dft", "energy_above_hull_meV_per_atom": 26, "magnetic_order": "ferrimagnetic", "kind_of_order_is_decided_in_this_method": false}, "notes_on_the_results": {"notes": ["Every transition is moved up by 1.07 eV, which makes the least direct gap 2.72 eV, as in HSE06. The band gap in HSE06 is 2.63 eV, and without phonons nothing is absorbed between the two.", "The transition across r²SCAN+U's least direct gap, at the zone-boundary point k = (0.5, 0.5, 0.5), is weak: its Kane energy 2|p|²/m is 0.05 eV, as a mean over polarisations. The first transition at that point whose mean Kane energy is 1 eV or more lies 1.70 eV higher.", "The polarisations' onsets lie close together: their spread, from where one reaches 1 per μm to where all do, is 0.04 eV.", "Up to 10 eV, the mean ε₂, smoothed, has peaks of 8.4 at 5.6 eV and 8.6 at 7.6 eV.", "The mean index rises by 0.1649 from 656 to 486 nm, for an Abbe number of 9.9, which doesn't count, since the crystal absorbs at or near those wavelengths.", "Sunlight (AM1.5G) offers 4.7 mA/cm² above the band gap of 2.63 eV, of which a film 500 nm thick on a mirror, with no reflection at its front, absorbs 3.6 by direct transitions. With only the radiative loss of a perfect absorber with that gap, a film's efficiency would be 7.6%."]}, "run_times": {"this_property": ["HSE06 single point with band energies (20 atoms, 32 k-points, bands at 5 k-points, spin-polarised): 2.7 min on 16 vCPUs (AMD EPYC).", "r²SCAN+U single point with independent-particle optics, 2 runs (20 atoms, 168 k-points, spin-polarised): 3.2 min (1 k-point for the optics, 48 empty bands) and 38 min (76 empty bands) on 16 vCPUs (AMD EPYC).", "Together these used 12 vCPU-hours."]}}